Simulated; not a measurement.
{"formula": "Ba2LuNpO6", "space_group": "Fm-3m", "property": "altermagnetism and spin splitting", "method": {"name": "r²SCAN+U (U = 1 eV on Np)", "program": "dft", "known_error": "Its classing of a given order agreed with a second analysis for all 137 antiferromagnets in our tests, so it is as sure as the calculated order and structure."}, "notes": ["In the calculated order, spins are opposed in half of the Np–Np pairs at 6.11 Å and in all at 8.65 Å. The real crystal's pattern can be another.", "The values leave out spin–orbit coupling.", "The remaining notes are on the crystal's structure and ground state.", "The moments on neptunium are the spins alone, without the orbital moment, which opposes the spin and is usually as large or larger. The real moments on neptunium, and their order, may be quite different, or they may vanish.", "With spin–orbit coupling a gap in r²SCAN+U is usually too narrow, so it needn't be nearer the real one than the gap without.", "r²SCAN+U can choose the wrong magnetic order, or give one to a crystal that really has none."], "caution": "The crystal's structure or ground state is in some doubt; see the notes after the results.", "values": {"is_altermagnet": false, "largest_spin_moment_within_a_sphere_μB": 1.83}, "structure": {"cell": {"a": 8.647}, "sites": [["Ba", "8c", 0.25, 0.25, 0.25], ["Lu", "4a", 0, 0, 0], ["Np", "4b", 0.5, 0.5, 0.5], ["O", "24e", 0.253, 0, 0]], "relaxed_in": "r²SCAN+U (U = 1 eV on Np)", "starting_structure": "a guess, made by putting other elements into another crystal's structure, and relaxing or resizing it with learned potentials"}, "ground_state": {"method": "r²SCAN+U", "program": "dft", "energy_above_hull_meV_per_atom": 0, "magnetic_order": "antiferromagnetic"}, "notes_on_the_results": {"notes": ["It isn't an altermagnet, since a translation takes one spin's atoms to the other's, which makes the two spins' bands the same at every k-point. None of the orders that were searched is one.", "The remaining notes are on the crystal's structure and ground state.", "An order of the f orbitals strains the crystal by up to 0.4% and shifts atoms by up to 0.02 Å, which is averaged out in the structure that is given."]}}